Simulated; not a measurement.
{"formula": "CrSi2", "space_group": "P6_222", "property": "relaxed structure and ground state", "method": {"name": "r²SCAN+rVV10", "program": "dft", "in_general": "The crystal is relaxed with density functional theory in a plane-wave PAW code, using r²SCAN+rVV10, with spin. That is r²SCAN, a meta-GGA functional, with the nonlocal rVV10 term for dispersion forces. DFT starts from a learned potential's guess (PET-MAD or PET-OMat) where that lies near the starting structure, and from the starting structure too where the guess goes far. A few collinear magnetic orders are tried wherever a moment survives, and the relaxation keeps the starting symmetry unless such an order lowers it. All this is at 0 K, for perfectly ordered crystals, without zero-point energy, spin–orbit coupling or a Hubbard U.", "caveats": ["r²SCAN puts the magnetic metals Cr, Fe and Co too low in energy beside many of their compounds, so one that has been made can seem unstable, most of all where that element is among its competing phases. In our tests, the formation energies of CoSb, Co₂P, Zr₂Co, HfCo₂, FeGe, FeSi and Cr₃Si lay about 0.1 to 0.2 eV per atom above measured ones, but those of Pt's alloys with Cr or Fe (CrPt₃, FePt, FePt₃ and Fe₃Pt) lay about as far below."]}, "notes": ["r²SCAN puts the magnetic metals Cr, Fe and Co too low in energy beside many of their compounds, so one that has been made can seem unstable, most of all where that element is among its competing phases. In our tests, the formation energies of CoSb, Co₂P, Zr₂Co, HfCo₂, FeGe, FeSi and Cr₃Si lay about 0.1 to 0.2 eV per atom above measured ones, but those of Pt's alloys with Cr or Fe (CrPt₃, FePt, FePt₃ and Fe₃Pt) lay about as far below."], "structure": {"cell": {"a": 4.359, "c": 6.306}, "sites": [["Cr", "3c", 0.5, 0, 0], ["Si", "6i", 0.1662, 0.3324, 0]], "relaxed_in": "r²SCAN+rVV10", "starting_structure": "a measured one from the Crystallography Open Database", "before_relaxation": {"space_group": "P6_222", "cell": {"a": 4.422, "c": 6.351}, "sites": [["Cr", "3c", 0.5, 0, 0], ["Si", "6i", 0.1667, 0.3334, 0]]}}, "values": {"volume_Å3_per_atom": 11.53, "density_g_per_cm3": 5.19, "formation_energy_eV_per_atom": -0.28, "cohesive_energy_eV_per_atom": 4.74, "band_gap_eV": 0.57, "least_direct_gap_eV": 0.8, "magnetic_order": "none"}, "measured": ["Measured at an unlisted temperature: a = 4.422 Å and c = 6.351 Å (Arkiv foer Kemi, Mineralogi och Geologi, A 11, 1, 1934; COD 1010033). Cells that old were often given in kX units, and so may be 0.2% too short. The relaxed volume is 3.5% smaller. In the measured cell, the relaxed fractional coordinates put every atom within 0.01 Å of its measured place."], "notes_on_the_results": {"notes": ["Relaxed CrSi₂: space group P6_222, 9 atoms in the primitive cell, 11.53 Å³ per atom, 5.19 g/cm³", "Neighbours: Cr has 10 Si (4 at 2.45, 4 at 2.51 and 2 at 2.52 Å) and 4 Cr at 3.03 Å. Si has 5 Si (2 at 2.45, 1 at 2.51 and 2 at 2.52 Å) and 5 Cr (2 at 2.45, 2 at 2.51 and 1 at 2.52 Å).", "Formation energy: −0.280 eV per atom, from antiferromagnetic bcc Cr (space group Im-3m) and Si (space group Fd-3m).", "Cohesive energy: 4.74 eV per atom, from free atoms. The elements' own are Cr 3.75, Si 4.82. The calculated values leave out spin–orbit coupling, which lowers the cohesive energy of this crystal by 0.01 eV per atom, to 4.73. That estimate has only the changes in the elements' own cohesive energies.", "Magnetism: no moments survive from a start with parallel spins.", "Band gap (r²SCAN+rVV10): 0.57 eV, indirect, from L to M. The least direct gap is 0.80 eV, at L."]}, "run_times": {"this_calculation": ["r²SCAN+rVV10 single point, 3 runs (9 atoms): from 7 s (108 k-points, spin-polarised) to 11 s (486 k-points) on 4 vCPUs (AMD EPYC), summing to 28 s.", "r²SCAN+rVV10 relaxation (9 atoms, 245 k-points, 5 steps): 7 s on 4 vCPUs (AMD EPYC).", "r²SCAN+rVV10 single point with band energies, 3 runs (9 atoms, 245 k-points): from 5 s (bands at 9 k-points) to 13 s (bands at 111 k-points) on 4 vCPUs (AMD EPYC), summing to 24 s.", "Together these used 3.9 vCPU-minutes."]}}